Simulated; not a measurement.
{"material": "amorphous SiO₂/largely crystalline HfO₂ with an oxide layer of Nb, at 3.6×10¹⁴ cations/cm²", "family": "thinner and thicker dipole layers between amorphous silica and largely crystalline hafnia", "design": {"dopant": "Nb", "codopant": null, "share": 50, "cations": 4}, "added_cations_1e14_per_cm2": {"Nb": 3.63}, "method": "Learned potentials made this structure. NEP89 quenched the two films, and PET-MAD relaxed them, and then, with every mass set to 25 u, melted the middle of the stack at 5000 K, held it at 3200 K for 4.5 ps, cooled it to 1400 K in 9 ps and then to 100 K, and relaxed it. r²SCAN at 500 eV (PAW, Γ point, dipole correction) then relaxed it for up to 12 steps, towards 0.12 eV/Å. Atoms tagged 0 stayed where the potentials put them, and those tagged 2 moved as one body. The undoped stacks' and crystalline oxides' values were calculated beforehand in the DFT code, with the same PAW files. A threshold shift is the vacuum step of a blank, which is the same stack with a layer of HfO₂, less this stack's. The blank's layer has as many cations as this one. What HSE06 adds to the blank is taken from a blank with eight. No cell was tested for whether bonds still join the silica to the hafnia.", "check_against_measurements": "At this dose the method failed its check. With La, Al and Y, mean shifts from the blank were 0.165 V off, where predicting no shift gives 0.166, though the three came out in the measured order. From the stack with no layer, which wasn't the check's zero, they were 0.05 V off. The measured values were interpolated or scaled from other doses, and the other elements and quantities are unchecked at this one. No measured shift was compared for Nb.", "limits": "There is no silicon channel, gate metal or fixed charge, and the layer was put at the interface by hand. The potentials have no explicit long-range electrostatics. PET-MAD's energies favour large dipoles more than r²SCAN's do, so it probably exaggerates differences between layers. The slab's free faces can set its gap. The melt's height is fixed by an assumed volume for each oxide, which the added thickness mostly repeats.", "note": "This is one small glass. Its step scatters from glass to glass by 0.6 to 1.2 V, depending on the layer, so only the mean of many is a prediction. A state's shares are as the DFT code divides it among the atoms, and another division would give other shares.", "zero_of_the_shifts": "The blank only adds HfO₂ to HfO₂, which should shift nothing, yet its vacuum step lies 0.21 ± 0.05 V from that of the stack with no layer, for an unknown cause. So the zero of these shifts is unsure by about that much, and those from the blank were mostly more negative than the measured ones.", "threshold_shift_of_all_cells_V": {"mean": -0.245, "standard_error": 0.067, "cells": 128, "mean_from_the_stack_with_no_layer": -0.032}, "r2SCAN": {"vacuum_step_hafnia_less_silica_eV": -1.57, "slab_gap_eV": 3.159, "highest_filled_state_shares": {"O": 0.94, "Si": 0.01, "Hf": 0.04, "Nb": 0.02}, "lowest_empty_state_shares": {"O": 0.32, "Si": 0.01, "Hf": 0.03, "Nb": 0.64}, "threshold_shift_V": -0.029, "largest_force_left_eV_per_angstrom": 0.197, "dopants": {"Nb": {"effective_coordination_number": 4.66, "oxygen_bond_angstrom": 1.909, "share_of_its_oxygens_on_Si": 0.3, "share_of_its_oxygens_on_Hf": 0.7}}, "Si_O_Si_bridges": 43, "oxygens_on_one_Si": 10, "O_O_bonds": 0}, "structure_from_the_learned_potentials": {"cell_angstrom": [10.5, 10.5, 28.0], "elements": "O O Si O O Si O Si Si O O O Si O O O O O O O O O O Si O O O O O Si Si O Si Si O O O O Si O O O O Si Si O Si Si Si O O Si Si O Si O O O Si O O O Si O Si O O Si O O O Si O O Hf O O O Hf O Hf O O O O O O Hf O O Hf O O O O O Hf O Hf O Hf O Hf O Hf Hf O Hf Hf Hf O Hf O O Hf O O Hf O Hf O Hf O O O O O O O O Hf Hf O Hf O O O O Hf O Hf O O O O O Nb O O Nb O O Nb O O O O Nb", "tags": "10111001000001111011110001100110010111100010001010000010110100100001101012122121121112211211112112221122221222212121212211221221111211122221121211111111111111", "positions_angstrom": [[6.659, 5.795, 13.366], [4.267, 9.809, 8.631], [2.338, 9.856, 11.541], [9.493, 9.195, 13.525], [1.102, 8.42, 14.244], [1.011, 0.326, 6.584], [6.202, 9.382, 6.71], [8.083, 9.534, 12.744], [4.406, 6.244, 7.052], [1.91, 1.123, 5.482], [3.037, 5.492, 7.443], [6.726, 3.792, 5.023], [10.164, 8.204, 6.471], [0.959, 6.195, 9.898], [4.842, 7.502, 12.566], [3.17, 9.262, 12.803], [9.629, 4.19, 10.246], [7.624, 4.59, 7.441], [2.166, 8.862, 10.209], [6.826, 7.084, 11.034], [9.444, 6.238, 13.006], [2.868, 0.561, 10.514], [8.337, 10.475, 7.701], [10.288, 6.881, 9.012], [7.386, 8.302, 8.75], [1.681, 3.866, 9.144], [8.12, 9.378, 11.133], [5.408, 3.419, 7.304], [9.9, 5.67, 8.006], [3.795, 8.007, 13.685], [6.376, 7.169, 12.574], [10.489, 1.35, 7.289], [3.357, 1.663, 6.009], [0.754, 4.611, 10.279], [8.288, 2.269, 6.369], [7.87, 2.482, 11.406], [1.14, 4.337, 11.812], [0.904, 5.721, 14.732], [7.866, 8.023, 10.247], [9.252, 4.658, 5.519], [2.946, 2.609, 7.29], [0.332, 9.541, 5.858], [5.956, 4.497, 15.935], [2.288, 4.052, 7.618], [7.985, 3.82, 6.051], [8.599, 2.178, 9.005], [8.047, 2.099, 12.936], [4.647, 9.438, 7.09], [2.76, 10.042, 9.191], [0.233, 6.815, 5.836], [1.908, 10.267, 7.808], [6.268, 4.406, 8.294], [8.918, 1.454, 7.607], [4.84, 5.424, 5.687], [8.289, 3.303, 10.094], [10.433, 8.205, 8.085], [9.035, 7.49, 15.818], [6.83, 4.008, 9.746], [7.622, 9.087, 7.364], [9.228, 7.216, 10.158], [4.16, 0.255, 6.237], [5.475, 5.844, 8.261], [0.519, 9.854, 13.752], [4.175, 7.852, 6.843], [10.364, 5.351, 6.474], [8.543, 8.26, 6.311], [1.026, 4.237, 6.617], [2.485, 5.904, 15.272], [0.548, 3.515, 15.765], [4.233, 2.712, 5.093], [7.755, 0.533, 13.162], [5.255, 3.833, 5.708], [8.027, 0.805, 19.17], [6.641, 0.739, 22.917], [6.997, 2.579, 18.766], [6.644, 4.238, 22.927], [1.39, 0.737, 22.918], [8.04, 7.464, 18.743], [2.685, 9.479, 22.548], [2.816, 7.73, 18.948], [6.553, 5.995, 18.885], [9.411, 2.486, 21.158], [5.53, 0.712, 19.301], [0.258, 0.67, 19.402], [5.577, 2.402, 17.369], [9.082, 7.738, 22.97], [6.689, 5.985, 20.965], [4.367, 4.139, 17.293], [5.536, 4.192, 19.288], [6.686, 9.488, 20.96], [1.629, 6.126, 18.739], [2.85, 0.778, 19.145], [8.305, 9.52, 17.414], [0.245, 9.379, 17.412], [6.69, 2.495, 20.963], [0.749, 1.654, 17.272], [0.462, 3.902, 13.632], [1.438, 5.983, 20.965], [2.688, 2.482, 22.551], [6.642, 7.74, 22.919], [6.795, 9.556, 18.852], [7.913, 4.526, 18.372], [7.937, 9.485, 22.544], [4.158, 9.481, 21.158], [0.024, 0.736, 21.444], [7.938, 2.484, 22.548], [5.584, 7.856, 19.328], [7.938, 5.985, 22.55], [2.686, 5.98, 22.553], [0.023, 7.735, 21.444], [3.831, 7.732, 22.975], [4.225, 0.747, 17.564], [3.836, 4.231, 22.977], [8.768, 4.784, 15.444], [5.272, 7.733, 21.447], [0.254, 7.782, 19.319], [4.16, 5.983, 21.164], [9.514, 0.632, 17.798], [1.389, 7.732, 22.92], [0.026, 4.236, 21.448], [5.044, 6.144, 17.532], [1.718, 9.519, 18.875], [9.082, 0.733, 22.969], [9.409, 9.487, 21.152], [3.493, 0.971, 15.529], [3.83, 0.727, 22.971], [1.44, 2.492, 20.964], [2.791, 4.494, 18.713], [0.227, 3.987, 19.076], [2.945, 9.631, 17.286], [4.152, 8.008, 17.177], [5.277, 4.235, 21.452], [1.92, 2.608, 13.823], [1.73, 2.508, 18.864], [2.988, 6.614, 13.92], [4.162, 2.485, 21.164], [1.436, 9.483, 20.961], [9.085, 4.234, 22.971], [5.271, 0.733, 21.445], [10.42, 6.072, 17.504], [9.697, 4.087, 17.198], [1.393, 4.235, 22.926], [5.508, 9.596, 17.304], [9.41, 5.985, 21.161], [8.573, 2.361, 17.262], [3.033, 2.529, 17.282], [1.888, 1.841, 15.523], [4.334, 8.316, 15.171], [9.474, 2.649, 13.415], [9.522, 7.881, 17.658], [7.128, 8.394, 13.346], [3.259, 4.555, 15.624], [7.131, 4.511, 14.637], [0.96, 10.334, 12.273], [2.436, 6.746, 16.67], [0.624, 0.456, 14.898], [6.91, 2.835, 13.832], [10.126, 7.146, 14.334]]}, "structure_after_r2SCAN": {"cell_angstrom": [10.5, 10.5, 28.0], "elements": "O O Si O O Si O Si Si O O O Si O O O O O O O O O O Si O O O O O Si Si O Si Si O O O O Si O O O O Si Si O Si Si Si O O Si Si O Si O O O Si O O O Si O Si O O Si O O O Si O O Hf O O O Hf O Hf O O O O O O Hf O O Hf O O O O O Hf O Hf O Hf O Hf O Hf Hf O Hf Hf Hf O Hf O O Hf O O Hf O Hf O Hf O O O O O O O O Hf Hf O Hf O O O O Hf O Hf O O O O O Nb O O Nb O O Nb O O O O Nb", "tags": "10111001000001111011110001100110010111100010001010000010110100100001101012122121121112211211112112221122221222212121212211221221111211122221121211111111111111", "positions_angstrom": [[6.666, 5.807, 13.306], [4.267, 9.809, 8.631], [2.347, 9.917, 11.548], [9.525, 9.24, 13.35], [1.04, 8.532, 14.299], [1.011, 0.326, 6.584], [6.202, 9.382, 6.71], [8.065, 9.603, 12.684], [4.406, 6.244, 7.052], [1.91, 1.123, 5.482], [3.037, 5.492, 7.443], [6.726, 3.792, 5.023], [10.164, 8.204, 6.471], [0.959, 6.206, 9.891], [4.851, 7.575, 12.669], [3.156, 9.298, 12.809], [9.617, 4.193, 10.246], [7.624, 4.59, 7.441], [2.131, 8.91, 10.226], [6.791, 7.142, 11.029], [9.472, 6.028, 13.064], [2.905, 0.589, 10.501], [8.337, 10.475, 7.701], [10.288, 6.881, 9.012], [7.386, 8.302, 8.75], [1.677, 3.872, 9.142], [8.071, 9.438, 11.083], [5.408, 3.419, 7.304], [9.9, 5.67, 8.006], [3.75, 8.062, 13.744], [6.368, 7.201, 12.576], [10.489, 1.35, 7.289], [3.357, 1.663, 6.009], [0.747, 4.617, 10.273], [8.288, 2.269, 6.369], [7.846, 2.436, 11.371], [1.123, 4.387, 11.808], [0.744, 5.95, 14.774], [7.858, 8.046, 10.24], [9.252, 4.658, 5.519], [2.946, 2.609, 7.29], [0.332, 9.541, 5.858], [5.487, 4.52, 15.694], [2.288, 4.052, 7.618], [7.985, 3.82, 6.051], [8.599, 2.178, 9.005], [7.915, 2.171, 12.932], [4.647, 9.438, 7.09], [2.762, 10.057, 9.193], [0.233, 6.815, 5.836], [1.908, 10.267, 7.808], [6.268, 4.406, 8.294], [8.918, 1.454, 7.607], [4.84, 5.424, 5.687], [8.281, 3.299, 10.091], [10.433, 8.205, 8.085], [8.955, 7.595, 15.721], [6.834, 4.021, 9.744], [7.622, 9.087, 7.364], [9.231, 7.244, 10.172], [4.16, 0.255, 6.237], [5.475, 5.844, 8.261], [0.501, 9.964, 13.756], [4.175, 7.852, 6.843], [10.364, 5.351, 6.474], [8.543, 8.26, 6.311], [1.026, 4.237, 6.617], [2.308, 6.046, 15.31], [0.236, 3.723, 15.668], [4.233, 2.712, 5.093], [7.784, 0.578, 13.191], [5.255, 3.833, 5.708], [7.786, 0.876, 19.159], [6.374, 0.842, 22.894], [6.726, 2.65, 18.759], [6.377, 4.342, 22.904], [1.123, 0.84, 22.895], [7.802, 7.527, 18.657], [2.418, 9.582, 22.526], [2.57, 7.816, 18.997], [6.345, 6.057, 18.868], [9.144, 2.59, 21.135], [5.283, 0.826, 19.278], [0.016, 0.777, 19.365], [5.332, 2.501, 17.332], [8.816, 7.842, 22.947], [6.422, 6.088, 20.942], [4.128, 4.22, 17.274], [5.266, 4.278, 19.269], [6.419, 9.592, 20.937], [1.382, 6.21, 18.739], [2.585, 0.88, 19.106], [8.087, 9.598, 17.387], [0.029, 9.488, 17.386], [6.423, 2.598, 20.94], [0.392, 1.955, 17.257], [0.229, 4.183, 13.584], [1.171, 6.086, 20.942], [2.421, 2.586, 22.528], [6.375, 7.843, 22.896], [6.564, 9.657, 18.819], [7.668, 4.578, 18.43], [7.67, 9.588, 22.521], [3.891, 9.584, 21.135], [-0.243, 0.84, 21.421], [7.671, 2.588, 22.525], [5.322, 7.96, 19.261], [7.671, 6.089, 22.527], [2.42, 6.084, 22.53], [-0.244, 7.839, 21.421], [3.564, 7.836, 22.952], [3.96, 0.844, 17.523], [3.569, 4.334, 22.954], [8.311, 4.86, 15.652], [5.005, 7.836, 21.424], [-0.011, 7.896, 19.291], [3.893, 6.086, 21.142], [9.261, 0.736, 17.777], [1.123, 7.836, 22.897], [-0.24, 4.339, 21.425], [4.888, 6.19, 17.478], [1.489, 9.607, 18.861], [8.816, 0.836, 22.946], [9.142, 9.59, 21.129], [3.189, 1.092, 15.51], [3.564, 0.831, 22.948], [1.173, 2.596, 20.941], [2.538, 4.593, 18.709], [-0.016, 4.127, 19.11], [2.746, 9.689, 17.296], [3.991, 8.085, 17.264], [5.01, 4.338, 21.429], [1.692, 2.791, 13.827], [1.474, 2.63, 18.86], [2.918, 6.678, 13.955], [3.896, 2.589, 21.141], [1.169, 9.587, 20.938], [8.819, 4.337, 22.948], [5.005, 0.836, 21.422], [10.183, 6.157, 17.496], [9.461, 4.123, 17.195], [1.126, 4.339, 22.903], [5.301, 9.73, 17.287], [9.144, 6.089, 21.138], [8.273, 2.44, 17.267], [2.783, 2.624, 17.292], [1.628, 2.049, 15.49], [4.239, 8.378, 15.24], [9.226, 2.922, 13.463], [9.319, 7.963, 17.618], [7.215, 8.392, 13.327], [2.9, 4.616, 15.684], [6.86, 4.48, 14.607], [1.002, 10.449, 12.296], [2.278, 6.874, 16.712], [0.39, 0.597, 14.868], [6.669, 2.804, 13.748], [9.975, 7.311, 14.209]]}, "run_times": ["melt and quench of 2 cells with the learned potential PET-MAD, 64 runs (158 atoms): 1,985 to 5,702 s each on 4 vCPUs (AMD EPYC, Intel Xeon).", "r²SCAN relaxation, 128 runs (158 atoms): 85 to 743 s each on 16 vCPUs (AMD EPYC, Intel Xeon).", "HSE06 single point, 4 runs (158 atoms): 402 to 542 s each on 16 vCPUs (AMD EPYC)."]}